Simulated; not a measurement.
{"film": "amorphous In–Ga oxide (In:Ga = 1:5)", "defect": "one added H", "series": "Added H atoms in amorphous In–Ga oxide (In:Ga = 1:5), from site to site", "method": "Plane-wave PAW DFT in our DFT code, at the one k-point (¼, ¼, ¼) and at the film's own fixed lattice. r²SCAN found the structures, with the middle of a smooth cutoff at 330 eV in the searches and then at 540 eV. HSE06, DD-PBE0 and HISS are single points at those structures, at 510 eV. DD-PBE0 has 1/ε∞ = 0.298 of exact exchange, by the film's calculated ε∞, and HISS is a double range-separated hybrid. An even number of electrons was relaxed without spin, and then tested for a lower magnetic state in r²SCAN, but in the hybrids only at saddles with a narrow gap. \"HSE06, relaxed\" is no single point, but has each structure converged again in HSE06. At each charge DFT relaxed starting structures about the site, and for a full shell that stayed there a learned potential proposed more. The lowest form at the site was taken, which needn't be the lowest in the cell. Where hops were searched, it then settled, step by step, into any lower minimum that it reaches with its electrons kept, either over less than 0.2 eV or, if that minimum is no hop away, by a way no higher than its lowest hop. Values are for the settled form unless they say otherwise. H was searched throughout one sphere, of radius 3.5 Å about an O, so its forms lie at different places. At +1 it's a hydroxyl. At −1 it was searched as H⁻ on metal, and separately as a hydroxyl beside two electrons that metals trap within 4.2 Å of the H, and a level takes the lower of those in each method unless it says otherwise. That second search mostly began by drawing two metals together as the O between them made way. It had no learned potential, hops or settling, so how fast its form arises is unknown, and charge 0 wasn't started from it. A formation energy has the Fermi level at the conduction edge, counts O from ½O₂ and H from ½H₂ at rest, and has Kumagai and Oba's correction for a charge's images. A level (q/q′) is the Fermi level at which those charges tie. Levels are counted from the same method's conduction edge in the perfect cell, with its atoms at rest, so a negative one is in the gap and a positive one in the band. That edge is at Γ, from a 2×2×2 mesh. Electrons that spread over more than a quarter of the atoms are the band's, and give no value. Atoms' shares and charges, lengths and harmonic wavenumbers are r²SCAN's. A free energy adds the ideal gas and three modes for each atom that comes or goes, and no other change in the film's vibrations or edges. To see whether the glass itself had relaxed, each full shell's form was undone, with any missing O put back in the best of up to 25 holes. A form one hop away wasn't, and may include such a gain. It's the end of one of the lowest few hops, and others may end lower. In, Ga and Zn count as bonded to O within 2.65, 2.35 and 2.5 Å, and to H within 2.45, 2.2 and 2.25. A bond to O is broken or made if it passes that by 0.15 Å on both sides. Coordinates are in Å from the O, the vacant site, the H or the middle of two H.", "film's_making": "The film is modelled by 8 cubic, periodic and stoichiometric cells of 180 atoms, with no surface and no hydrogen of their own. A learned potential cooled each from a melt, at 10 K/ps from 1,900 to 700 K, at no pressure. r²SCAN relaxed the cells to zero pressure, though a cube keeps a shear stress of about 1 GPa, and aged them: it put a vacancy (neutral, and +2) or a proton at each O, or a hydride beside each metal atom, relaxed, undid that and relaxed again, and kept any form that was over 0.04 eV lower with no O–O or metal–metal bond. A wider search can still find lower ones. A sputtered or ALD film isn't made so, and its structure may differ.", "known_errors": "At 34 sites r²SCAN's search was repeated with twice the effort and another seed. Of their 60 forms, 49 kept their energy within 0.05 eV. Seven came out lower, by up to 0.4 eV (about 30% of r²SCAN's gap), and four higher, by up to 0.75. Forms in five compositions were relaxed again in cells eight times as large, in r²SCAN at the lower cutoff and with no new search. Some bare vacancies then gave their electrons to the band, and fell by 0.4 to 1.5 eV (30% of r²SCAN's gap or more), so the small cell can hold forms that a film wouldn't. They were all three neutral ones whose filled level lay within 0.3 eV of the conduction edge, three of 13 from there to 0.7, and seven of nine at +1 within 0.6, but none of 13 deeper forms. With electrons kept at the defect, 39 levels moved by 0.05 eV (root mean square; 4% of that gap), and 81 formation energies by 0.06, but 20 others, in which more than five atoms move over 0.5 Å, by 0.18 (15%). At the same structures, 16 r²SCAN levels differed in VASP by 0.04 eV, and 40 formation energies by 0.07 (root mean squares; 3 and 5% of the gap). From each method's conduction edge, 29 levels lay on average 0.57 eV higher in r²SCAN than in the RPA with G₀W₀'s edge, and 0.40 higher in HSE06 (19 and 14% of G₀W₀'s gap). DD-PBE0's and HISS's differed from the RPA's by 2 and 5% of it (root mean squares), though their gaps are 17% wider. Those tests were made before the hydroxyl was searched at −1. With about twice the starts its energy stayed within 0.05 eV at 17 of 24 sites, fell at six, by up to 0.3 eV (about 25% of r²SCAN's gap), and rose at one, by 0.4. A site then also starts from the whole cell's other minima, which lowered about one in eight, by a median of 0.3 eV and up to 1.2. Others may be missed by as much. In cells eight times as large, 20 forms with two electrons trapped beside one H were relaxed again too. Five of the nine whose filled level lay over r²SCAN's conduction edge or within 0.3 eV of it gave them to the band, but none of 11 deeper ones. With their electrons kept, their levels moved by 0.05 eV (root mean square; 3% of r²SCAN's gap). With the hydroxyl, 13 r²SCAN levels differed in VASP by 0.02 eV (2% of the gap), and 11 lay on average 0.57 eV over the RPA's, HSE06's 0.36 over, DD-PBE0's 0.04 under and HISS's 0.06 over (19, 12, 1 and 2% of G₀W₀'s gap). The correction for images puts its whole charge at the H, which by a model of two point charges lowers its level by about 0.02 eV.", "lab_check": "We found no measured thermodynamic level or formation energy of this defect in an amorphous film, so those and their trends with composition are unchecked. r²SCAN and HSE06 make H a shallow donor in crystalline ZnO, In₂O₃ and β-Ga₂O₃, as H or muonium is observed to be, while DD-PBE0 and HISS put its (+1/−1) level 0.3 eV under β-Ga₂O₃'s conduction edge. In dense amorphous InGaZnO₄ each method makes the lowest H⁺ stabler than the lowest H⁻ up to the conduction edge, in all eight cells, and in HSE06 no neutral atom was stable at any of 58 sites, as measured carriers and muons imply. A hydroxyl beside two trapped electrons, which was searched after that check, is stabler than the cell's lowest H⁺ at the edge in one of them in DD-PBE0 and HISS, and in none in r²SCAN or HSE06. With no bar set, H⁻'s filled level there (at the 50 or so sites where it stood out from the valence band) was on average 27% shallower in HSE06 than a measured state that grows with H but may be OH's, and 3 to 6% deeper in HISS and DD-PBE0. Five of hydrogen's harmonic wavenumbers in crystalline ZnO and In₂O₃ were 5.3% from measured ones in r²SCAN (root mean square, with the stretches' anharmonicity taken out), which just misses our bar of 5%. HSE06's gap of amorphous InGaZnO₄ is 21% under measured ones, and DD-PBE0's and HISS's are 8 to 9% over.", "cell": {"atoms": "In12 Ga60 O108", "side_Å": 12.98, "film's_density_g/cm³": 5.5}, "site": "cell 8, site 93, an O that was chosen at random, apart from its cell's others", "cell's_gap_eV": {"r²SCAN": 1.92, "HSE06": 3.04, "DD-PBE0": 4.22, "HISS": 4.04, "HSE06, relaxed": 3.08}, "calculated_static_permittivity_in_the_correction": 11.8, "charges": [{"charge": "+1", "starting_structures": "60, of which 5 went to another place or bonding", "hydrogen_is": "a hydroxyl", "hydrogen": [{"nearest_O_Å": 0.999, "next_O_Å": 1.7, "between_those_O_Å": 2.68, "nearest_O's_metals": "Ga at 1.87 Å (4 O), In at 2.19 Å (5 O)", "Bader_charge_e": 0.63}], "from_the_chosen_site_Å": 3.22, "film's_change": {"furthest_move": "Ga by 0.70 Å", "move_over_0.5_Å": "1 Ga", "bonds_broken": "1 Ga–O", "bonds_made": "1 Ga–O"}, "atoms_within_3.5_Å_xyz": "H 0.00 0.00 0.00; O 0.53 0.16 0.83; O -1.20 -0.17 -1.18; Ga 1.80 -1.20 1.05; O 0.75 1.92 -1.45; In -0.96 1.16 2.07; Ga -0.48 -1.53 -2.17; O -2.23 -0.39 1.55; Ga -2.86 -0.15 -0.21; Ga 1.16 2.73 0.10; In -1.28 2.00 -1.95; O 1.27 -1.16 -2.58; O 0.79 -2.78 1.24; O -2.68 1.76 -0.34; O -0.07 2.93 1.39; O 3.20 -0.79 -0.07", "H's_wavenumbers_cm⁻¹": [3050, 1280, 825], "formation_energy_eV": {"r²SCAN": -0.42, "HSE06": -0.23, "DD-PBE0": 0.26, "HISS": 0.14, "HSE06, relaxed": -0.19}, "of_which_the_images'_correction_in_r²SCAN_eV": 0.11, "to_add_for_a_free_energy_eV": {"for its H, against 0.05 bar of H₂": {"100 °C": 0.44}}}, {"charge": "0", "searched_without": "any start from the hydroxyl beside trapped electrons, which with one electron may be a form too, and the lowest", "starting_structures": "2, of which 2 gave electrons to the conduction band", "no_form": "r²SCAN found none here, and the hybrids weren't tried."}, {"charge": "−1", "searched_as": "H⁻ on metal", "starting_structures": "45, of which 12 went to another place or bonding and 8 gave electrons to the conduction band", "hydrogen_is": "H on metal", "hydrogen": [{"nearest_O_Å": 2.377, "its_metals": "Ga at 1.54 Å (3 O)", "Bader_charge_e": -0.4}], "from_the_chosen_site_Å": 1.96, "film's_change": {"furthest_move": "O by 0.91 Å", "move_over_0.5_Å": "4 O", "bonds_broken": "1 In–O and 3 Ga–O", "bonds_made": "4 In–O and 3 Ga–O"}, "atoms_within_3.5_Å_xyz": "H 0.00 0.00 0.00; Ga -0.18 0.44 1.47; O -1.16 0.36 -2.04; O -1.15 -1.95 0.95; In -1.84 -1.36 -0.96; O 1.22 1.71 1.41; Ga -2.05 1.65 -1.06; Ga 0.20 -0.50 -2.86; O -1.54 2.41 0.59; O -0.25 -2.16 -2.08; O -1.93 0.52 2.24; O 2.40 -1.27 1.53; Ga 2.64 1.71 0.23; O 0.38 -0.24 3.15; O -3.16 0.23 -0.42; O 2.01 -0.43 -2.56; Ga 0.14 -3.31 1.06", "H's_wavenumbers_cm⁻¹": [1991, 860, 595], "highest_filled_Kohn–Sham_level_with_over_8%_on_H,_where_near_or_over_the_valence_edge_eV": {"r²SCAN": -1.94, "HSE06": -2.92, "DD-PBE0": -4.08, "HISS": -3.83, "HSE06, relaxed": -2.94}, "formation_energy_eV": {"r²SCAN": 1.21, "HSE06": 1.03, "DD-PBE0": 0.52, "HISS": 0.63, "HSE06, relaxed": 1.0}, "of_which_the_images'_correction_in_r²SCAN_eV": 0.07, "a_lower_form_one_hop_away": {"hop": "H moves among the metals", "barrier_in_r²SCAN_eV": 0.81, "formation_energy_eV": {"r²SCAN": 1.01, "HSE06": 0.87, "DD-PBE0": 0.36, "HISS": 0.49, "HSE06, relaxed": 0.82}}, "to_add_for_a_free_energy_eV": {"for its H, against 0.05 bar of H₂": {"100 °C": 0.33}}}, {"charge": "−1", "searched_as": "a hydroxyl beside two trapped electrons", "starting_structures": "96, of which 27 gave electrons to the conduction band and 12 went to another place or bonding", "hydrogen_is": "a hydroxyl", "hydrogen": [{"nearest_O_Å": 0.989, "next_O_Å": 1.79, "between_those_O_Å": 2.76, "nearest_O's_metals": "Ga at 1.86 Å (4 O), In at 2.32 Å (4 O)", "Bader_charge_e": 0.62}], "trapped_electrons": {"of_the_highest_filled_level": "In with 4 O has 25% (and gains 0.75 e), Ga with 4 O has 13% (and gains 0.32 e)", "closest_of_those_metals": "In–Ga at 2.78 Å, against 3.24 in the perfect film"}, "from_the_chosen_site_Å": 3.21, "film's_change": {"furthest_move": "O by 1.35 Å", "move_over_0.5_Å": "1 O and 1 Ga", "bonds_broken": "2 In–O and 1 Ga–O", "bonds_made": "1 In–O and 1 Ga–O"}, "atoms_within_3.5_Å_xyz": "H 0.00 0.00 0.00; O 0.50 0.18 0.83; O -1.24 -0.20 -1.27; Ga 1.76 -1.16 1.08; O 0.75 1.87 -1.41; In -1.25 1.08 2.05; Ga -0.46 -1.53 -2.22; Ga -2.85 -0.30 -0.20; Ga 1.12 2.66 0.16; O -2.29 -1.67 0.98; In -1.28 1.92 -1.93; O -2.63 1.66 -0.23; O 1.29 -1.16 -2.59; O 0.83 -2.78 1.28; O -0.12 2.86 1.45; O 3.17 -0.78 -0.06; O -0.35 -3.19 -1.37", "H's_wavenumbers_cm⁻¹": [3245, 1212, 757], "trapped_electrons'_Kohn–Sham_level_eV": {"r²SCAN": -0.58, "HSE06": -1.19, "DD-PBE0": -2.19, "HISS": -1.69, "HSE06, relaxed": -1.23}, "formation_energy_eV": {"r²SCAN": 0.77, "HSE06": 0.55, "DD-PBE0": 0.11, "HISS": 0.41, "HSE06, relaxed": 0.53}, "of_which_the_images'_correction_in_r²SCAN_eV": 0.11, "to_add_for_a_free_energy_eV": {"for its H, against 0.05 bar of H₂": {"100 °C": 0.44}}, "relaxed_at_+1,_in_r²SCAN_at_the_lower_cutoff": {"over_the_form_given_at_+1_eV": 0.0, "film's_furthest_atom_from_its_first_place_Å": 0.7}}], "level_(+1/−1)_from_the_conduction_edge_eV": {"r²SCAN": 0.6, "HSE06": 0.39, "DD-PBE0": -0.07, "HISS": 0.13, "HSE06, relaxed": 0.36}, "that_level_with_each_form_at_−1_eV": {"searched as H⁻ on metal": {"r²SCAN": 0.82, "HSE06": 0.63, "DD-PBE0": 0.13, "HISS": 0.24, "HSE06, relaxed": 0.6}, "searched as a hydroxyl beside two trapped electrons": {"r²SCAN": 0.6, "HSE06": 0.39, "DD-PBE0": -0.07, "HISS": 0.13, "HSE06, relaxed": 0.36}}, "that_level_with_the_lower_forms_one_hop_away_eV": {"r²SCAN": 0.6, "HSE06": 0.39, "DD-PBE0": -0.07, "HISS": 0.13, "HSE06, relaxed": 0.36}, "stable_charge_at_the_conduction_edge,_before_any_hop": {"r²SCAN": "+1", "HSE06": "+1", "DD-PBE0": "−1", "HISS": "+1", "HSE06, relaxed": "+1"}, "those_methods_agree_on_it": false, "note_on_the_runs": "A run of rough relaxations has up to four, with the time of all and the steps of the longest.", "run_times": ["rough r²SCAN relaxations of a search, in our DFT code, 21 runs (180 to 181 atoms): 34 to 699 s each on 8 vCPUs (AMD EPYC, Intel Xeon).", "relaxations with a learned potential, and not DFT, 2 runs (181 atoms): 7 to 9 s each on one shared H100.", "rough r²SCAN relaxations of a search, in our DFT code, 39 runs (180 to 181 atoms): 104 to 2,430 s each on 4 vCPUs (AMD EPYC, Intel Xeon).", "r²SCAN relaxation and single point, in our DFT code, 5 runs (180 to 181 atoms): 189 to 702 s each on 8 vCPUs (AMD EPYC, Intel Xeon).", "single points in HSE06, DD-PBE0, HISS, with the search for lower states, in our DFT code, 4 runs (180 to 181 atoms): 41 to 59 s each on one H100.", "HSE06 relaxation and single point, in our DFT code, 4 runs (180 to 181 atoms): 24 to 37 s each on one H100.", "r²SCAN force constants by finite differences, in our DFT code, 3 runs (181 atoms): 257 to 906 s each on 8 vCPUs (Intel Xeon).", "the molecule H₂ in each method, in our DFT code (2 atoms): 52 s on one H200.", "single points in r²SCAN, HSE06, DD-PBE0, HISS, with the search for lower states, in our DFT code (180 atoms): 133 s on one H100.", "single points in HSE06, with the search for lower states, in our DFT code (180 atoms): 40 s on one H100."]}